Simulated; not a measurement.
{"formula": "Cd2GeSiAs4", "space_group": "I-4", "property": "refractive index and optical absorption", "method": {"name": "r²SCAN+rVV10 by independent particles, moved to HSE06's gap, without excitons, local fields, phonons or spin–orbit coupling", "program": "dft", "known_error": "In our tests on 54 crystals with direct gaps over 1.2 eV, it missed the refractive index measured below the gap by 3% on average, while Abbe numbers were about a quarter too high, and absorption near the edge was often only half the measured."}, "notes": ["The onsets share the error of HSE06's gap. In our tests on 150 semiconductors to which it gave 1 to 4 eV, HSE06 missed the measured gap by 0.3 eV on average, and was up to about 1 eV too narrow in ionic ones."], "caution": "Some of these results are doubtful; see the notes after them.", "structure": {"cell": {"a": 5.925, "c": 11.07}, "sites": [["Cd", "2a", 0, 0, 0], ["Cd", "2c", 0, 0.5, 0.25], ["Ge", "2b", 0, 0, 0.5], ["Si", "2d", 0, 0.5, 0.75], ["As", "8g", 0.2159, 0.2557, 0.6278]], "relaxed_in": "r²SCAN+rVV10", "starting_structure": "a calculated one from the Open Quantum Materials Database"}, "values": {"refractive_index_at_long_wavelengths": 3.42, "electronic_permittivity": 11.7, "refractive_index_at_589_nm": 4.38, "refractive_index_at_589_nm_by_polarisation": {"across c": 4.33, "along c": 4.48}, "birefringence_at_long_wavelengths": 0.02, "birefringence_at_589_nm": 0.152, "abbe_number": null, "onset_of_direct_absorption_at_1_per_μm_eV": 1.25, "onset_above_band_gap_eV": 0.24, "onset_of_direct_absorption_at_10_per_μm_eV": 2.13, "direct_absorption_at_589_nm_per_μm": 9.2, "efficiency_of_an_ideal_solar_cell_0.5_μm_thick_by_direct_absorption_percent": 26.5}, "ground_state": {"method": "r²SCAN+rVV10", "program": "dft", "energy_above_hull_meV_per_atom": 0, "magnetic_order": "none"}, "notes_on_the_results": {"notes": ["Every transition is moved up by 0.36 eV, which makes the least direct gap 1.01 eV, as in HSE06. That is also its band gap.", "The transition across r²SCAN+rVV10's least direct gap, at Γ, is allowed: its Kane energy 2|p|²/m is 4.7 eV, as a mean over polarisations (0.00 across c and 14 along c).", "Some polarisation reaches 1 per μm at 1.08 eV, and at 1.30 eV all of them do, a spread of 0.22 eV. By axis, it is first reached at 1.30 eV across c and 1.08 eV along c.", "Up to 8 eV, the mean ε₂, smoothed, has peaks of 14 at 2.6 eV and 16 at 3.9 eV.", "Light of 589 nm lies above the direct gap, so the index there is the real part of a complex one, which we haven't tested and which can change fast with the wavelength. The mean index rises by 0.1236 from 656 to 486 nm, for an Abbe number of 27.4, which doesn't count, since the crystal absorbs at or near those wavelengths.", "Sunlight (AM1.5G) offers 47.4 mA/cm² above the band gap of 1.01 eV, of which a film 500 nm thick on a mirror, with no reflection at its front, absorbs 39.9. With only the radiative loss of a perfect absorber with that gap, a film's efficiency would be 26.5%.", "The remaining notes are on the crystal's structure and ground state.", "At its size, the gap in r²SCAN+rVV10 is typically 20 to 40% too narrow, by our tests, and can be under half the real one."]}, "run_times": {"this_property": ["HSE06 single point with band energies (8 atoms, 75 k-points, bands at 2 k-points): 79 s on 16 vCPUs (Intel Xeon).", "r²SCAN+rVV10 single point with independent-particle optics, 2 runs (8 atoms, 200 k-points): 32 s (1 k-point for the optics, 13 empty bands) and 4.1 min (37 empty bands) on 4 vCPUs (AMD EPYC).", "Together these used 40 vCPU-minutes."]}}